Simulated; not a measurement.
{"formula": "V2MnFe", "space_group": "P4/mmm", "property": "magnetic moments under pressure", "method": {"name": "r²SCAN, from cells of slightly less and more volume with the shape and atoms relaxed, at 0 K", "program": "dft", "known_error": "In our tests of r²SCAN on three strongly magnetic metals, the net moment's fall with pressure was within 12% of the measured one in two of them, but three times too small in YFe₂, and in 29 crystals whose d ln m/d ln V was 1 or more, another meta-GGA found no magnetic order in half, and typically differed by a factor of two in the rest."}, "notes": ["r²SCAN can give V, Cr or Mn moments that are too large, or that the real metal lacks, and may then make it far too soft. In one test, on ten metals in which a third or more of the atoms were of those elements and had at least 1 μB, three bulk moduli were 24 to 43% below the measured ones, and the rest within 18%.", "The remaining notes are on the crystal's structure and ground state.", "r²SCAN puts the magnetic metals Cr, Fe and Co too low in energy beside many of their compounds, so one that has been made can seem unstable, most of all where that element is among its competing phases.", "r²SCAN can give a metal moments that are too large, or that the real one lacks, and can choose the wrong order.", "r²SCAN's large moments on V made several metals' volumes over 5% too large in our tests."], "structure": {"cell": {"a": 4.217, "c": 2.976}, "sites": [["V", "2e", 0, 0.5, 0.5], ["Mn", "1a", 0, 0, 0], ["Fe", "1c", 0.5, 0.5, 0]], "relaxed_in": "r²SCAN", "starting_structure": "a calculated one from the Alexandria database"}, "values": {"log_moment_slope_with_log_volume": 1.5, "hydrostatic_bulk_modulus_GPa": 111}, "ground_state": {"method": "r²SCAN", "program": "dft", "energy_above_hull_meV_per_atom": 14, "magnetic_order": "ferrimagnetic"}, "notes_on_the_results": {"notes": ["With 2% less and more volume (steps of 0.02 in ln V), and the shape and atoms relaxed, in the same magnetic order, the pressure changes by +2.28 and −2.15 GPa, which is a bulk modulus of 111 GPa. Each 1% of volume changes a by 0.33% and c by 0.34%.", "The integral of the spin density's size, which is 2.57 μB per atom, changes by −3.11% when squeezed and by +2.89% when stretched, so d ln m/d ln V is 1.50. The net moment changes by −0.011 and +0.008 μB per formula unit."]}, "run_times": {"this_property": ["r²SCAN relaxation in a fixed cell, 7 runs (4 atoms, 3,872 k-points, spin-polarised, 1 step): 11 to 20 s each on 16 vCPUs (Intel Xeon), summing to 1.9 min."]}}